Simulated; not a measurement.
{"formula": "BiSiSe3", "space_group": "R-3", "property": "surface energy and band edges", "of": {"face": "(1 0 -1 7)", "termination": "Se, with Se (out of SiSe) at 0.83 Å, Si (out of SiSe) at 1.48 Å, BiSe at 1.66 Å and Se at 2.63 Å beneath it as cut"}, "method": {"name": "r²SCAN+rVV10 on a slab, with HSE06 for the band edges that are marked so", "program": "dft", "known_error": "In our tests on ten faces, ionisation energies were on average 0.4 eV off in HSE06 and 0.8 in r²SCAN, and up to 1.1 and 1.7 too low (MgO), and seven faces' affinities 0.3 and 0.4 eV off on average, and up to 0.9 and 1.2; the surface energy is untested."}, "notes": ["Layers, chains or molecules can stay where the learned potential left them, with forces under the limit, so the outer atoms' moves are unsure.", "The cut isn't flat, but goes round some atoms.", "The cut breaks 3.8 Bi–Se (2.97 Å) bonds per nm², for the two new faces together.", "The slab is bare and stoichiometric. A learned potential (PET-OMat) chose its cut and starting positions, from which r²SCAN+rVV10 relaxed it, with its middle held. A reconstruction may have been missed.", "The remaining notes are on the crystal's structure and ground state.", "The ground state's two gaps alone don't show whether spin–orbit coupling has inverted the bands.", "Without spin–orbit coupling, the gap in r²SCAN+rVV10 of a compound of Pb, Bi or Po can be far wider than the real one, as it is in PbTe and Bi₂Te₃.", "With spin–orbit coupling a gap in r²SCAN+rVV10 is usually too narrow, unless the bands are inverted, so it needn't be nearer the real one than the gap without."], "caution": "Some of these results are doubtful; see the notes after them.", "values": {"surface_energy_J_per_m2": 0.31, "ionisation_energy_eV": 5.31, "electron_affinity_eV": 4.27, "ionisation_energy_hse06_eV": 5.49, "electron_affinity_hse06_eV": 4.19, "gap_at_face_eV": 1.04, "tensile_surface_stress_averaged_over_directions_N_per_m": 0.3, "outer_atoms_move_out_from_slab_middle_A": {"Se": -0.01}}, "structure": {"cell": {"a": 6.797, "c": 20.546}, "sites": [["Bi", "6c", 0, 0, 0.1671], ["Si", "6c", 0, 0, 0.4442], ["Se", "18f", 0.0018, 0.3207, 0.5908]], "relaxed_in": "r²SCAN+rVV10", "starting_structure": "a guess, made by putting other elements into another crystal's structure, and relaxing or resizing it with learned potentials", "slab": {"atoms": 70, "thickness_A": 18.4, "surface_cell": {"a": 6.8, "b": 15.72, "gamma": 102.5}}}, "ground_state": {"method": "r²SCAN+rVV10", "program": "dft", "energy_above_hull_meV_per_atom": 0, "magnetic_order": "none"}, "notes_on_the_results": {"notes": ["The values leave out spin–orbit coupling, which takes the crystal's gap from 1.04 to 0.52 eV, and can move both band edges. If it inverts the bands, the real face may have states that cross the gap."]}, "run_times": {"this_property": ["The learned potential PET-OMat, first guess at the structure, which DFT may not use (10 atoms): 10 s on 4 vCPUs (AMD EPYC).", "The learned potential PET-OMat, screening and relaxations of candidate slabs, 2 runs (at most 128 atoms): 1.8 min (1 face) and 3.6 min (14 faces) on 16 vCPUs (AMD EPYC).", "r²SCAN+rVV10 relaxation in a fixed cell, 4 runs (cell with vacuum): from 11 s (30 atoms, 9 k-points, 2 steps) to 86 s (70 atoms, 6 k-points, 6 steps) on 16 vCPUs (AMD EPYC), summing to 2.7 min.", "r²SCAN+rVV10 single point, 5 runs: from 9 s (10 atoms, 36 k-points) to 24 s (30 atoms, 9 k-points, cell with vacuum) on 4 vCPUs (AMD EPYC), summing to 77 s.", "r²SCAN+rVV10 single point, 3 runs (cell with vacuum): from 20 s (50 atoms, 2 k-points) to 48 s (70 atoms, 6 k-points) on 16 vCPUs (AMD EPYC), summing to 1.8 min.", "r²SCAN+rVV10 single point with band energies, 2 runs (cell with vacuum): 15 s (30 atoms, 9 k-points, bands at 8 k-points) and 1.9 min (70 atoms, 6 k-points, bands at 17 k-points) on 16 vCPUs (AMD EPYC).", "r²SCAN+rVV10 single point with band energies, 2 runs (10 atoms, bands at 1 k-point): 7 s (25 k-points) and 8 s (4×4×4 k-mesh) on 4 vCPUs (AMD EPYC).", "HSE06 single point with band energies (10 atoms, 4×4×4 k-mesh, bands at 1 k-point): 30 s on 16 vCPUs (AMD EPYC).", "HSE06 single point (20 atoms, 4 k-points, cell with vacuum): 69 s on 16 vCPUs (AMD EPYC).", "HSE06 single point (50 atoms, 2 k-points, cell with vacuum): 32 min on 32 vCPUs (AMD EPYC).", "Together these used 21 vCPU-hours.", "These runs were for 2 cuts of its faces together."]}}